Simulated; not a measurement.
{"subject": "A step of wet etching: the Si–N bond of Si(OH)₃–N(SiH₃)₂, attacked in water by water, helped by ethylenediamine, with 3 further water molecules", "context": "The cluster is a free molecule that stands for one site of silicon nitride, with no lattice to hold it. The etchant is met in amine etchants and strippers. Clusters and etchants are crossed systematically, so this needn't be a workable etch, and one step's rate isn't a film's etch rate.", "cluster_smiles": "O[Si:1](O)(O)[N:2]([SiH3])[SiH3]", "etchant_smiles": "[OH2:3].NCCN", "numbered_atoms": "1 is the centre, 2 leaves it, and 3 or an atom like it attacks. Protons on N, O, S and halogens are free to move, so the names are of the starting forms.", "total_charge": 0, "method": {"search": "A learned potential (OrbMol-v2), with a correction for the solvent that we fitted to DFT, searched at random for the complexes, intermediates and saddles, with protons passing directly or by way of the other molecules. It kept only paths on which the named etchant breaks the named bond, though a water may bind the centre too, and which leave the cluster's other bonds whole. So an attack by another of the molecules, on another bond or on a capping group may be faster. Most of that search ran on a quicker network that we taught to copy the potential, which then refined the lowest. All structures are closed shells, so no path by way of radicals, or of the solid's own electrons and holes, was searched.", "structures_and_vibrations": "B3LYP-D4 in PySCF, in a C-PCM continuum of water with SMD's radii (but at least 2 Å for metals), then converged the lowest candidates, followed each saddle downhill to both its ends by relaxations in short steps, and gave the vibrations, by differences of its forces. Its basis is def2-SVP on H to F, and def2-TZVP on heavier atoms without the main groups' f functions, with diffuse functions on N, chalcogens and halogens. Every structure, vibration and energy here is from DFT or beyond. ", "energies": "Final energies are single points by PySCF, in the def2-TZVPD basis with density fitting, in SMD's continuum of water at 25 °C, with SMD18's radii for Br and I and at least 2 Å for each metal. Elements past Kr have def2's scalar-relativistic core potentials, and there is no other relativity, no spin–orbit coupling and no counterpoise correction. The second continuum is C-PCM, with 1.2 times the van der Waals radii (1.32 Å for H, and at least 2.4 Å for metals) and no surface tensions. The values in a vacuum are on the same structures. There most ions with two or more negative charges don't bind their last electrons, which only the basis holds in. CCSD(T) is a composite estimate of its basis limit in a vacuum, with ωB97M-V's solvation energy added: Hartree–Fock in quadruple zeta, MP2's correlation extrapolated from triple and quadruple zeta (both by PySCF), and Psi4's DLPNO-CCSD(T) less its local MP2 in triple zeta, with its normal cut-offs, but for a tight one on pairs and looser ones on triples. The bases are jun-cc-pV(n+d)Z for H, B to F and Al to Cl, cc-pwCVnZ for the d block, and aug-cc-pwCVnZ less its highest diffuse shell for the heavier p block, with core potentials from Cu on. The d block's outer cores and the heavier p block's d shells are correlated, and other cores are frozen. On 14 small reactions of ours, the local approximation was 0.014 eV (0.6% of their mean size) from canonical CCSD(T) on average, and at most 0.04 eV (3%), and bound every complex a little too weakly. ωB97M-V was repeated in def2-QZVPPD, as a check of the basis. Psi4 repeated ωB97M-V as a second code, with PCMSolver's IEF-PCM on the same spheres, in the median of five tilings. It began from PySCF's orbitals in a small basis, and took from PySCF SMD's surface tensions and any core potentials' integrals.", "charges_and_bond_orders": "Charges, Wiberg's bond orders (both in intrinsic atomic orbitals) and frontier levels are ωB97M-V's in SMD. Atoms are numbered by their lines in that point's own structure, and angles are in degrees.", "free_energies": "A free energy adds to each method's energy the zero-point and thermal terms of a rigid rotor and harmonic oscillator, with Grimme's free-rotor entropy for soft modes, at 1 mol/L. Each state is the lowest arrangement that was found for it, with no symmetry number or entropy of conformers, so values are for one bond. Changes of conformer and of hydrogen bonds, the moves of protons away from an intermediate's centre or within the reactants' and products' complexes, and a metal's uptake of water are all taken to be fast.", "barriers_and_rates": "The barrier is the largest rise in free energy along the path, from the separate reactants, their complex, or any intermediate that is reached before that rise's top. B3LYP-D4, with estimated thermal terms, judges which minima off the path are so reached. But where such a minimum seemed deep enough to raise the barrier, and its way in lay within about 30 kJ/mol of that top, ωB97M-V at 25 °C settles it for all methods. Every method's barrier is along the path that is lowest by ωB97M-V, which needn't be its own lowest. Rates are Eyring's, with no tunnelling or recrossing. The continuum is that of pure water at 25 °C at every temperature, which is a rough stand-in for a hot or concentrated bath, and its own entropy is counted in the energy. Bringing molecules together costs a gas's entropy here, so a barrier from the separate reactants probably grows too fast with temperature, by roughly 15 kJ/mol in 100 K, and these rates give no reliable activation energy."}, "known_errors": "These calculations missed their check against measurements, in every method. On 31 measured rates of molecules in water, ωB97M-V's barriers are 13 kJ/mol (17%) off on average, which is over a hundredfold in rate. It orders 49 of 53 clearly different pairs of molecules' rates rightly, but its differences are about as far off as the measured ones are large. Against 19 etch rates of Si, Ge and their compounds, each taken as one site's barrier, it's 27 kJ/mol (30%) off, and orders only 16 of 21 clear pairs rightly, so it doesn't predict selectivities. Its 22 activation energies are 30 kJ/mol (51%) too low on average. No molecule tested an oxidation, fluoride's attack on Si, or any bond of Si or Ge but Si–O, and nothing tested HfO₂, ZrO₂, a low-k film or any III–V compound but AlN. For Si–N bonds, ωB97M-V's barriers are 38 kJ/mol (40%) too low on average against six etch rates of silicon nitride, and they wrongly make it faster than silica in dilute HF. Water's own path also runs in such a bath, so a barrier above water's doesn't mean that this etchant slows the step. In our own tests, three new searches in place of the one, with an earlier and less thorough way of following them up, moved 102 barriers by 4 kJ/mol (6%) on average, 13 of them by over 10, and by at most 26. Converging and vibrating the structures again in a triple-zeta basis on every atom moved 21 smaller cases' barriers by 1.2 kJ/mol (1.4%) on average, and by at most 4. The forces leave out the grid's response. Adding it, on a finer grid, moved 34 structures' free energies by 0.3 kJ/mol on average (0.4% of a typical barrier), and by at most 3.", "separate_reactants": {"about": "The zero of every level is the cluster alone at 1 mol/L, and the etchant together with its waters at 1 mol/L, each in the continuum.", "cluster": {"centre": "Si2", "centre's_charge": 1.9, "centre's_neighbours": [{"atoms": "Si2–N5", "group": "N(Si)(Si), which leaves", "length_ang": 1.715, "bond_order": 0.74, "charge": -1.35, "hydrogen_bonds_accepted": 0}, {"atoms": "Si2–O1", "group": "OH", "length_ang": 1.641, "bond_order": 0.75, "charge": -0.9, "hydrogen_bonds_accepted": 0, "angle_from_the_leaving_atom": 103}, {"atoms": "Si2–O3", "group": "OH", "length_ang": 1.64, "bond_order": 0.75, "charge": -0.91, "hydrogen_bonds_accepted": 0, "angle_from_the_leaving_atom": 114}, {"atoms": "Si2–O4", "group": "OH", "length_ang": 1.64, "bond_order": 0.75, "charge": -0.91, "hydrogen_bonds_accepted": 0, "angle_from_the_leaving_atom": 114}], "highest_filled_eV": -9.952, "lowest_empty_eV": 0.668}, "etchant_with_its_waters": {"molecules": "C₂H₈N₂ + 4 H₂O", "highest_filled_eV": -9.673}}, "mechanism": "associative: the centre takes a new group, and the bond breaks afterwards", "lowest_path_found": [{"point": "the reactants' complex", "molecules": "Si₃H₈NO₃⁻ + C₂H₉N₂⁺ + 4 H₂O", "free_energy_at_25_C_kJ_per_mol": {"ωB97M-V": 3.9, "PBE0-D3(BJ)": -4.5, "r²SCAN-D4": -7.7, "LC-ωPBE-D3(BJ)": 0.1, "ωB97M-V in C-PCM": 7.6}, "energy_without_thermal_terms_by_ωB97M-V_kJ_per_mol": -68.9, "centre": "Si2", "centre's_charge": 1.82, "centre's_neighbours": [{"atoms": "Si2–N5", "group": "N(Si)(Si), which leaves", "length_ang": 1.743, "bond_order": 0.7, "charge": -1.34, "hydrogen_bonds_accepted": 0}, {"atoms": "Si2–O1", "group": "OH", "length_ang": 1.649, "bond_order": 0.73, "charge": -0.93, "hydrogen_bonds_accepted": 1, "angle_from_the_leaving_atom": 106}, {"atoms": "Si2–O3", "group": "O", "length_ang": 1.593, "bond_order": 0.92, "charge": -1.04, "hydrogen_bonds_accepted": 3, "angle_from_the_leaving_atom": 114}, {"atoms": "Si2–O4", "group": "OH", "length_ang": 1.671, "bond_order": 0.68, "charge": -0.89, "hydrogen_bonds_accepted": 1, "angle_from_the_leaving_atom": 109}]}, {"point": "saddle 1", "what": "Between the two ends of its descents, Si2–O15 forms and H26 moves from O15 to N9.", "unstable_mode_per_cm": "148i", "that_mode_mostly_changes": ["N9–H26", "Si2–O15", "O15–H26"], "free_energy_at_25_C_kJ_per_mol": {"ωB97M-V": 56.3, "PBE0-D3(BJ)": 55.6, "r²SCAN-D4": 47.9, "LC-ωPBE-D3(BJ)": 57.3, "ωB97M-V in C-PCM": 53.4}, "energy_without_thermal_terms_by_ωB97M-V_kJ_per_mol": -19.5, "centre": "Si2", "centre's_charge": 1.82, "centre's_neighbours": [{"atoms": "Si2–N5", "group": "N(Si)(Si), which leaves", "length_ang": 1.748, "bond_order": 0.71, "charge": -1.33, "hydrogen_bonds_accepted": 0}, {"atoms": "Si2–O1", "group": "OH", "length_ang": 1.647, "bond_order": 0.76, "charge": -0.92, "hydrogen_bonds_accepted": 1, "angle_from_the_leaving_atom": 119}, {"atoms": "Si2–O3", "group": "OH", "length_ang": 1.679, "bond_order": 0.69, "charge": -0.87, "hydrogen_bonds_accepted": 1, "angle_from_the_leaving_atom": 118}, {"atoms": "Si2–O4", "group": "OH", "length_ang": 1.727, "bond_order": 0.59, "charge": -0.88, "hydrogen_bonds_accepted": 1, "angle_from_the_leaving_atom": 98}, {"atoms": "Si2–O15", "group": "OH₂", "length_ang": 2.087, "bond_order": 0.3, "charge": -0.74, "hydrogen_bonds_accepted": 0, "angle_from_the_leaving_atom": 86}], "other_changing_bonds": [{"atoms": "N9–H26", "length_ang": 1.463, "bond_order": 0.29}, {"atoms": "O15–H26", "length_ang": 1.094, "bond_order": 0.56}]}, {"point": "intermediate 1", "what": "an adduct", "molecules": "Si₃H₁₀NO₄⁻ + C₂H₉N₂⁺ + 3 H₂O", "free_energy_at_25_C_kJ_per_mol": {"ωB97M-V": 33.1, "PBE0-D3(BJ)": 35.1, "r²SCAN-D4": 30.4, "LC-ωPBE-D3(BJ)": 35.6, "ωB97M-V in C-PCM": 30.8}, "energy_without_thermal_terms_by_ωB97M-V_kJ_per_mol": -52.4, "centre": "Si2", "centre's_charge": 1.81, "centre's_neighbours": [{"atoms": "Si2–N5", "group": "N(Si)(Si), which leaves", "length_ang": 1.775, "bond_order": 0.67, "charge": -1.32, "hydrogen_bonds_accepted": 0}, {"atoms": "Si2–O1", "group": "OH", "length_ang": 1.715, "bond_order": 0.65, "charge": -0.89, "hydrogen_bonds_accepted": 1, "angle_from_the_leaving_atom": 117}, {"atoms": "Si2–O3", "group": "OH", "length_ang": 1.692, "bond_order": 0.68, "charge": -0.91, "hydrogen_bonds_accepted": 1, "angle_from_the_leaving_atom": 118}, {"atoms": "Si2–O4", "group": "OH", "length_ang": 1.772, "bond_order": 0.56, "charge": -0.94, "hydrogen_bonds_accepted": 0, "angle_from_the_leaving_atom": 93}, {"atoms": "Si2–O15", "group": "OH", "length_ang": 1.793, "bond_order": 0.51, "charge": -0.88, "hydrogen_bonds_accepted": 1, "angle_from_the_leaving_atom": 92}]}, {"point": "saddle 2", "what": "Between the two ends of its descents, H27 moves from N9 to N5.", "unstable_mode_per_cm": "1125i", "that_mode_mostly_changes": ["N9–H27", "N5–H27"], "free_energy_at_25_C_kJ_per_mol": {"ωB97M-V": 63.5, "PBE0-D3(BJ)": 59.3, "r²SCAN-D4": 51.7, "LC-ωPBE-D3(BJ)": 59.5, "ωB97M-V in C-PCM": 60.4}, "energy_without_thermal_terms_by_ωB97M-V_kJ_per_mol": -7.4, "centre": "Si2", "centre's_charge": 1.82, "centre's_neighbours": [{"atoms": "Si2–N5", "group": "NH(Si)(Si), which leaves", "length_ang": 1.988, "bond_order": 0.43, "charge": -1.2, "hydrogen_bonds_accepted": 0}, {"atoms": "Si2–O1", "group": "OH", "length_ang": 1.769, "bond_order": 0.57, "charge": -0.9, "hydrogen_bonds_accepted": 1, "angle_from_the_leaving_atom": 174}, {"atoms": "Si2–O3", "group": "OH", "length_ang": 1.664, "bond_order": 0.71, "charge": -0.91, "hydrogen_bonds_accepted": 1, "angle_from_the_leaving_atom": 92}, {"atoms": "Si2–O4", "group": "OH", "length_ang": 1.687, "bond_order": 0.68, "charge": -0.91, "hydrogen_bonds_accepted": 0, "angle_from_the_leaving_atom": 86}, {"atoms": "Si2–O15", "group": "OH", "length_ang": 1.682, "bond_order": 0.67, "charge": -0.9, "hydrogen_bonds_accepted": 0, "angle_from_the_leaving_atom": 85}], "other_changing_bonds": [{"atoms": "N5–H27", "length_ang": 1.27, "bond_order": 0.46}, {"atoms": "N9–H27", "length_ang": 1.359, "bond_order": 0.38}]}, {"point": "intermediate 2", "what": "an adduct", "molecules": "Si₃H₁₁NO₄ + C₂H₈N₂ + 3 H₂O", "free_energy_at_25_C_kJ_per_mol": {"ωB97M-V": 52.5, "PBE0-D3(BJ)": 55.6, "r²SCAN-D4": 50.3, "LC-ωPBE-D3(BJ)": 53.8, "ωB97M-V in C-PCM": 48.0}, "energy_without_thermal_terms_by_ωB97M-V_kJ_per_mol": -27.4, "centre": "Si2", "centre's_charge": 1.84, "centre's_neighbours": [{"atoms": "Si2–N5", "group": "NH(Si)(Si), which leaves", "length_ang": 2.071, "bond_order": 0.37, "charge": -1.12, "hydrogen_bonds_accepted": 0}, {"atoms": "Si2–O1", "group": "OH", "length_ang": 1.743, "bond_order": 0.6, "charge": -0.9, "hydrogen_bonds_accepted": 1, "angle_from_the_leaving_atom": 174}, {"atoms": "Si2–O3", "group": "OH", "length_ang": 1.651, "bond_order": 0.74, "charge": -0.91, "hydrogen_bonds_accepted": 1, "angle_from_the_leaving_atom": 90}, {"atoms": "Si2–O4", "group": "OH", "length_ang": 1.677, "bond_order": 0.7, "charge": -0.9, "hydrogen_bonds_accepted": 0, "angle_from_the_leaving_atom": 83}, {"atoms": "Si2–O15", "group": "OH", "length_ang": 1.682, "bond_order": 0.66, "charge": -0.87, "hydrogen_bonds_accepted": 1, "angle_from_the_leaving_atom": 84}]}, {"point": "saddle 3", "what": "Between the two ends of its descents, Si2–N5 breaks and H17 moves from O3 to N12.", "unstable_mode_per_cm": "187i", "that_mode_mostly_changes": ["Si2–N5"], "free_energy_at_25_C_kJ_per_mol": {"ωB97M-V": 47.5, "PBE0-D3(BJ)": 54.4, "r²SCAN-D4": 47.8, "LC-ωPBE-D3(BJ)": 50.7, "ωB97M-V in C-PCM": 47.1}, "energy_without_thermal_terms_by_ωB97M-V_kJ_per_mol": -15.2, "note": "By ωB97M-V, with the thermal terms, it lies under a neighbouring minimum, and so is no barrier from that side.", "centre": "Si2", "centre's_charge": 1.87, "centre's_neighbours": [{"atoms": "Si2–N5", "group": "NH(Si)(Si), which leaves", "length_ang": 2.364, "bond_order": 0.22, "charge": -1.15, "hydrogen_bonds_accepted": 0}, {"atoms": "Si2–O1", "group": "OH", "length_ang": 1.714, "bond_order": 0.62, "charge": -0.87, "hydrogen_bonds_accepted": 2, "angle_from_the_leaving_atom": 175}, {"atoms": "Si2–O3", "group": "OH", "length_ang": 1.634, "bond_order": 0.77, "charge": -0.91, "hydrogen_bonds_accepted": 1, "angle_from_the_leaving_atom": 86}, {"atoms": "Si2–O4", "group": "OH", "length_ang": 1.661, "bond_order": 0.72, "charge": -0.9, "hydrogen_bonds_accepted": 0, "angle_from_the_leaving_atom": 80}, {"atoms": "Si2–O15", "group": "OH", "length_ang": 1.656, "bond_order": 0.71, "charge": -0.89, "hydrogen_bonds_accepted": 0, "angle_from_the_leaving_atom": 80}], "other_changing_bonds": [{"atoms": "O3–H17", "length_ang": 1.024, "bond_order": 0.66}]}, {"point": "the products' complex", "molecules": "SiH₃O₄⁻ + C₂H₉N₂⁺ + Si₂H₇N + 3 H₂O", "free_energy_at_25_C_kJ_per_mol": {"ωB97M-V": -20.9, "PBE0-D3(BJ)": -29.2, "r²SCAN-D4": -34.7, "LC-ωPBE-D3(BJ)": -21.5, "ωB97M-V in C-PCM": -19.8}, "energy_without_thermal_terms_by_ωB97M-V_kJ_per_mol": -89.3, "centre": "Si2", "centre's_charge": 1.87, "centre's_neighbours": [{"atoms": "Si2–N5", "group": "NH(Si)(Si), which leaves", "length_ang": 3.881, "bond_order": 0, "charge": -1.21, "hydrogen_bonds_accepted": 0}, {"atoms": "Si2–O1", "group": "OH", "length_ang": 1.655, "bond_order": 0.72, "charge": -0.94, "hydrogen_bonds_accepted": 0}, {"atoms": "Si2–O3", "group": "OH", "length_ang": 1.651, "bond_order": 0.71, "charge": -0.95, "hydrogen_bonds_accepted": 1}, {"atoms": "Si2–O4", "group": "OH", "length_ang": 1.661, "bond_order": 0.71, "charge": -0.92, "hydrogen_bonds_accepted": 0}, {"atoms": "Si2–O15", "group": "O", "length_ang": 1.595, "bond_order": 0.91, "charge": -1.06, "hydrogen_bonds_accepted": 3}], "imaginary_modes_counted_as_real_per_cm": ["12i"]}], "barrier": {"at_25_C_kJ_per_mol": {"ωB97M-V": 63.5, "PBE0-D3(BJ)": 63.8, "r²SCAN-D4": 59.3, "LC-ωPBE-D3(BJ)": 59.5, "ωB97M-V in C-PCM": 60.4}, "range_over_the_methods_kJ_per_mol": 4.5, "that_range_as_percent_of_ωB97M-V's_barrier": 7, "by_ωB97M-V_it_runs": "from the separate reactants to saddle 2", "its_parts_by_ωB97M-V_kJ_per_mol": {"energy_in_a_vacuum": -55.5, "the_continuum": 48.1, "zero_point_energy": 8.4, "thermal_enthalpy": -5.2, "minus_T_times_entropy": 67.8}, "the_same_rise_by_the_structures'_B3LYP-D4_kJ_per_mol": 67.0, "the_same_rise_in_repeats_kJ_per_mol": {"ωB97M-V/def2-QZVPPD": 68.6, "ωB97M-V by Psi4": 63.6}}, "rates": [{"celsius": 25, "barrier_by_ωB97M-V_kJ_per_mol": 63.5, "log10_of_the_rate_per_second_with_1_mol_per_L_of_etchant": {"ωB97M-V": 1.7, "PBE0-D3(BJ)": 1.6, "r²SCAN-D4": 2.4, "LC-ωPBE-D3(BJ)": 2.4, "ωB97M-V in C-PCM": 2.2}, "log10_of_the_dilute_rate_constant_from_the_separate_reactants_by_ωB97M-V_L_per_mol_s": 1.7}, {"celsius": 80, "barrier_by_ωB97M-V_kJ_per_mol": 75.9, "log10_of_the_rate_per_second_with_1_mol_per_L_of_etchant": {"ωB97M-V": 1.6, "PBE0-D3(BJ)": 2.3, "r²SCAN-D4": 3.4, "LC-ωPBE-D3(BJ)": 2.2, "ωB97M-V in C-PCM": 2.1}}], "net_reaction": {"about": "That bond's reaction with the neutral reagent, between separate molecules in the continuum with no explicit water, each at 1 mol/L but for water, which is pure. Against eight measured equilibria, ωB97M-V's net reactions are 28 kJ/mol (109%) too favourable for the four in which HF replaces a borate's OH, and 6 (47%) off on average for the rest.", "smiles": "O + O[Si](O)(O)N([SiH3])[SiH3] >> O[Si](O)(O)O + [SiH3]N[SiH3]", "free_energy_at_25_C_kJ_per_mol": {"ωB97M-V": -39.7, "PBE0-D3(BJ)": -37.3, "r²SCAN-D4": -43.1, "LC-ωPBE-D3(BJ)": -34.2, "CCSD(T)": -39.4, "ωB97M-V in C-PCM": -42.1}, "energy_without_thermal_terms_by_ωB97M-V_kJ_per_mol": -20.1}, "other_saddles_or_held_points": {"about": "These are the structures' own B3LYP-D4 energies, with no thermal terms, above the reactants' complex. None is on the paths above.", "list": [{"between": ["the reactants' complex", "an adduct"], "is_a_saddle": true, "energy_kJ_per_mol": 77.7, "changing_bonds_ang": ["Si–O 1.99", "N–H 1.35", "O–H 1.15"]}, {"between": ["the products' complex", "an adduct"], "is_a_saddle": true, "energy_kJ_per_mol": 102.9, "changing_bonds_ang": ["Si–N 2.41", "N–H 2.01"]}]}, "starts_in_the_search": 10269, "series": ["Si–N(SiH₃)₂, with NH₂ or OH on the centre, in which what changes is the number of OH groups on the centre", "Si(OH)₃ bound to N, in which what changes is the group that leaves", "Si(OH)₃ bound to SiH₃ through a bridge, in which what changes is the bridge", "Si(OH)₃–N(SiH₃)₂ with each etchant"], "structures_ang": {"the separate cluster": ["O 1.370 1.654 0.759", "Si 0.498 1.068 -0.501", "O 1.405 0.837 -1.848", "O -0.605 2.141 -1.068", "N -0.192 -0.372 0.126", "Si 0.093 -0.876 1.779", "Si -1.209 -1.384 -0.876", "H 1.863 2.482 0.658", "H 2.133 0.199 -1.802", "H -1.312 2.427 -0.471", "H 1.529 -1.132 2.041", "H -0.408 0.120 2.756", "H -0.659 -2.144 1.958", "H -0.630 -2.744 -1.007", "H -2.565 -1.513 -0.288", "H -1.310 -0.761 -2.216"], "the reactants' complex": ["O -0.395 -0.678 1.514", "Si 0.597 -1.117 0.272", "O 0.929 0.069 -0.737", "O 2.028 -1.604 0.983", "N -0.160 -2.492 -0.487", "Si 0.551 -3.259 -1.877", "Si -1.661 -3.109 0.140", "O -0.202 0.190 -3.134", "N -2.461 0.916 0.988", "C -2.345 1.627 -0.294", "C -1.389 2.808 -0.233", "N -0.003 2.431 0.163", "O 3.303 0.744 1.950", "O 3.188 1.437 -0.746", "O 0.759 1.541 2.852", "H -1.192 -0.061 1.319", "H 0.332 0.697 2.593", "H 1.991 -2.386 1.554", "H 1.833 -2.587 -2.196", "H -0.340 -3.189 -3.063", "H 0.822 -4.697 -1.614", "H -2.057 -4.248 -0.731", "H -1.536 -3.612 1.531", "H -2.748 -2.101 0.104", "H -1.093 -0.171 -3.023", "H 0.209 0.122 -2.224", "H -2.711 1.565 1.738", "H -3.225 0.239 0.933", "H -3.315 2.027 -0.636", "H -2.005 0.909 -1.057", "H -1.335 3.269 -1.228", "H -1.744 3.567 0.479", "H 0.655 3.177 -0.083", "H 0.105 2.272 1.185", "H 3.864 0.970 -1.258", "H 3.383 1.115 1.040", "H 0.339 1.529 -0.298", "H 2.367 0.861 -0.798", "H 1.702 1.387 2.609", "H 2.960 -0.157 1.771"], "saddle 1": ["O 0.157 -0.277 1.019", "Si 1.134 -0.219 -0.306", "O 0.702 -1.011 -1.722", "O 2.141 -1.550 0.140", "N 2.385 0.998 -0.384", "Si 3.989 0.486 -0.827", "Si 2.108 2.657 0.055", "O 1.782 -4.230 -0.167", "N -2.602 0.561 -0.702", "C -3.392 1.399 0.219", "C -2.970 1.231 1.672", "N -1.556 1.572 1.894", "O -1.824 -2.278 0.773", "O -0.577 -3.486 -1.452", "O -0.163 1.287 -0.942", "H -0.478 0.483 1.274", "H 1.681 -4.584 0.729", "H 2.477 -1.481 1.044", "H 4.736 1.686 -1.290", "H 3.959 -0.486 -1.945", "H 4.762 -0.106 0.296", "H 3.407 3.222 0.509", "H 1.153 2.778 1.180", "H 1.640 3.512 -1.067", "H 1.922 -3.256 -0.043", "H -1.215 0.999 -0.858", "H 0.135 -0.511 -2.324", "H -2.607 -0.418 -0.392", "H -4.467 1.165 0.147", "H -3.265 2.451 -0.086", "H -3.122 0.184 1.983", "H -3.647 1.851 2.287", "H -1.356 1.572 2.896", "H -1.365 2.523 1.569", "H -1.131 -1.601 0.931", "H -1.474 -2.784 0.007", "H 0.167 -3.952 -1.007", "H -0.175 -2.611 -1.649", "H -0.027 1.650 -1.831", "H -3.026 0.573 -1.632"], "intermediate 1": ["O 2.351 0.985 0.001", "Si 1.213 0.300 1.087", "O -0.391 0.810 1.262", "O 1.739 1.498 2.282", "N 1.750 -1.073 2.075", "Si 2.786 -0.752 3.427", "Si 1.223 -2.670 1.658", "O -1.074 2.716 -0.558", "N -1.269 0.117 -1.927", "C -2.481 -0.740 -1.903", "C -3.281 -0.559 -0.623", "N -2.484 -0.859 0.572", "O 0.441 0.784 -4.155", "O 1.256 2.394 -2.102", "O 0.699 -0.775 -0.253", "H 2.878 1.673 0.432", "H -1.105 0.175 0.951", "H 1.071 1.662 2.961", "H 3.267 -2.065 3.945", "H 2.126 -0.084 4.580", "H 4.008 0.012 3.071", "H 1.598 -3.580 2.777", "H 1.862 -3.239 0.441", "H -0.250 -2.788 1.513", "H -0.837 2.144 0.217", "H -1.485 3.514 -0.194", "H -0.522 -0.233 -1.262", "H -0.825 0.161 -2.863", "H -3.106 -0.480 -2.769", "H -2.149 -1.783 -2.020", "H -3.626 0.485 -0.554", "H -4.181 -1.194 -0.708", "H -2.171 -1.834 0.558", "H -3.066 -0.762 1.406", "H 0.825 1.373 -3.454", "H 1.128 0.124 -4.335", "H 1.709 1.849 -1.414", "H 0.422 2.655 -1.653", "H -1.480 1.089 -1.652", "H 1.433 -1.051 -0.818"], "saddle 2": ["O 2.314 1.857 1.119", "Si 1.498 0.302 0.898", "O -0.010 0.977 1.101", "O 2.243 -0.400 2.239", "N 0.735 -1.498 0.541", "Si 0.054 -2.297 1.961", "Si 1.872 -2.538 -0.336", "O -0.528 3.074 -0.589", "N -1.016 -1.120 -1.375", "C -2.462 -1.292 -1.120", "C -3.044 -0.171 -0.274", "N -2.466 -0.141 1.077", "O -0.702 1.501 -2.819", "O 2.179 3.740 -0.802", "O 2.150 0.166 -0.646", "H 2.028 2.336 1.909", "H -0.861 0.435 1.090", "H 2.820 0.208 2.722", "H -0.457 -1.325 2.948", "H 1.062 -3.170 2.611", "H -1.074 -3.161 1.524", "H 1.481 -3.949 -0.053", "H 3.272 -2.375 0.108", "H 1.748 -2.345 -1.796", "H 0.363 3.474 -0.701", "H -0.372 2.351 0.068", "H -0.167 -1.291 -0.328", "H -0.717 -1.819 -2.060", "H -3.012 -1.330 -2.074", "H -2.610 -2.261 -0.616", "H -2.844 0.799 -0.756", "H -4.141 -0.301 -0.253", "H -2.695 -1.007 1.571", "H -2.901 0.607 1.621", "H 0.169 1.544 -3.239", "H -0.636 2.109 -2.039", "H 2.301 3.065 -0.078", "H 2.514 4.571 -0.435", "H -0.843 -0.206 -1.822", "H 2.751 0.882 -0.896"], "intermediate 2": ["O 2.293 1.949 1.120", "Si 1.506 0.414 0.869", "O -0.026 1.007 1.045", "O 2.243 -0.367 2.156", "N 0.744 -1.470 0.472", "Si 0.162 -2.317 1.930", "Si 1.870 -2.449 -0.518", "O -0.639 2.979 -0.821", "N -1.324 -1.246 -1.457", "C -2.750 -1.221 -1.115", "C -3.112 -0.062 -0.197", "N -2.434 -0.151 1.107", "O 0.326 1.146 -2.735", "O 1.990 3.939 -0.715", "O 2.145 0.283 -0.681", "H 2.057 2.391 1.948", "H -0.867 0.436 1.053", "H 2.832 0.197 2.680", "H -0.333 -1.371 2.946", "H 1.257 -3.150 2.473", "H -0.950 -3.205 1.512", "H 1.494 -3.874 -0.309", "H 3.263 -2.277 -0.062", "H 1.696 -2.140 -1.949", "H 0.204 3.485 -0.825", "H -0.491 2.310 -0.112", "H -0.096 -1.327 -0.179", "H -1.134 -2.038 -2.073", "H -3.394 -1.152 -2.012", "H -3.002 -2.171 -0.614", "H -2.824 0.892 -0.670", "H -4.211 -0.048 -0.085", "H -2.637 -1.056 1.539", "H -2.825 0.547 1.744", "H 0.972 0.740 -2.122", "H -0.103 1.828 -2.170", "H 2.156 3.236 -0.034", "H 2.183 4.775 -0.266", "H -1.061 -0.409 -1.987", "H 2.820 0.946 -0.887"], "saddle 3": ["O 2.169 1.909 0.839", "Si 1.335 0.418 0.697", "O -0.197 0.978 0.795", "O 1.969 -0.383 2.006", "N 0.365 -1.716 0.389", "Si -0.231 -2.365 1.910", "Si 1.470 -2.744 -0.523", "O -0.889 2.638 -1.325", "N -1.585 -1.025 -1.622", "C -3.005 -1.053 -1.253", "C -3.368 0.042 -0.259", "N -2.624 -0.080 1.006", "O 4.846 2.076 0.146", "O 1.764 3.574 -1.428", "O 1.917 0.041 -0.807", "H 1.929 2.464 1.595", "H -1.060 0.432 0.873", "H 2.595 0.144 2.526", "H -0.631 -1.305 2.857", "H 0.832 -3.205 2.510", "H -1.418 -3.225 1.658", "H 1.100 -4.171 -0.298", "H 2.865 -2.585 -0.059", "H 1.344 -2.475 -1.970", "H -1.529 3.291 -1.005", "H -0.690 2.073 -0.541", "H -0.417 -1.447 -0.273", "H -1.400 -1.723 -2.345", "H -3.672 -0.943 -2.129", "H -3.225 -2.038 -0.807", "H -3.140 1.028 -0.696", "H -4.460 0.006 -0.095", "H -2.823 -0.989 1.430", "H -2.973 0.610 1.675", "H 4.878 2.755 -0.543", "H 3.899 2.038 0.412", "H 0.811 3.352 -1.513", "H 2.025 3.057 -0.638", "H -1.343 -0.120 -2.031", "H 2.567 0.666 -1.163"], "the products' complex": ["O -2.268 -1.517 2.282", "Si -1.360 -0.260 1.706", "O -2.324 0.573 0.656", "O -1.130 0.760 2.997", "N 2.283 0.927 1.089", "Si 3.629 0.142 0.364", "Si 2.156 2.437 1.895", "O -2.842 -1.240 -1.476", "N -0.002 -0.505 -1.651", "C 0.400 0.768 -2.308", "C -0.675 1.841 -2.262", "N -0.982 2.296 -0.899", "O 0.409 -3.265 0.512", "O -2.278 -3.418 0.222", "O 0.003 -0.724 1.020", "H -2.381 -2.260 1.647", "H -2.725 -2.087 -0.992", "H -0.438 0.514 3.627", "H 3.204 -0.555 -0.880", "H 4.264 -0.888 1.235", "H 4.668 1.150 0.033", "H 1.942 2.303 3.364", "H 1.014 3.236 1.372", "H 3.412 3.199 1.679", "H -2.830 -0.567 -0.760", "H 0.037 -0.486 -0.579", "H -1.816 1.237 0.068", "H -0.973 -0.787 -1.887", "H 0.630 0.544 -3.358", "H 1.323 1.114 -1.821", "H -1.602 1.456 -2.718", "H -0.320 2.667 -2.903", "H -1.616 3.096 -0.943", "H -0.134 2.637 -0.438", "H 0.928 -3.292 -0.306", "H 0.303 -2.284 0.728", "H -2.653 -4.310 0.271", "H -1.291 -3.526 0.251", "H 1.419 0.342 1.106", "H 0.618 -1.268 -1.944"]}, "run_times": ["search by a learned potential (OrbMol-v2) plus a model of solvation (40 atoms): 1,287 s on 32 vCPUs (AMD EPYC).", "convergence of saddles, with the descents to their ends, by B3LYP-D4 in C-PCM water, in PySCF, 6 runs (40 atoms): 1,590 to 2,045 s each on 16 vCPUs (AMD EPYC, Intel Xeon).", "relaxation of the lowest candidates by B3LYP-D4 in C-PCM water, in PySCF, 4 runs (40 atoms): 719 to 1,153 s each on 16 vCPUs (AMD EPYC).", "vibrations by B3LYP-D4 in C-PCM water, in PySCF, 14 runs (40 atoms): 716 to 1,219 s each on 32 vCPUs (AMD EPYC, Intel Xeon).", "def2-TZVPD single points in PySCF, in four functionals in SMD water, and in ωB97M-V also in C-PCM and a vacuum, 9 runs (40 atoms): 1,178 to 1,849 s each on 8 vCPUs (AMD EPYC, Intel Xeon).", "search by a learned potential (OrbMol-v2) plus a model of solvation, 2 runs (16 to 24 atoms): 198 to 1,442 s each on 16 vCPUs (AMD EPYC).", "relaxation of the lowest candidates by B3LYP-D4 in C-PCM water, in PySCF, 4 runs (3 to 16 atoms): 17 to 279 s each on 4 vCPUs (AMD EPYC, Intel Xeon).", "vibrations by B3LYP-D4 in C-PCM water, in PySCF, 2 runs (16 to 24 atoms): 222 to 399 s each on 16 vCPUs (AMD EPYC, Intel Xeon).", "relaxation of the lowest candidates by B3LYP-D4 in C-PCM water, in PySCF (24 atoms): 288 s on 8 vCPUs (Intel Xeon).", "search by a learned potential (OrbMol-v2) plus a model of solvation, 3 runs (3 to 10 atoms): 10 to 208 s each on 4 vCPUs (AMD EPYC).", "vibrations by B3LYP-D4 in C-PCM water, in PySCF, 3 runs (3 to 10 atoms): 7 to 86 s each on 4 vCPUs (AMD EPYC).", "ωB97M-V/def2-QZVPPD single point in SMD water, in PySCF, 7 runs (40 atoms): 474 to 553 s each on 32 vCPUs (AMD EPYC, Intel Xeon).", "def2-TZVPD single points in PySCF, in four functionals in SMD water, and in ωB97M-V also in C-PCM and a vacuum, 5 runs (3 to 24 atoms): 18 to 461 s each on 4 vCPUs (AMD EPYC, Intel Xeon).", "ωB97M-V/def2-QZVPPD single point in SMD water, in PySCF (16 atoms): 245 s on 4 vCPUs (Intel Xeon).", "ωB97M-V/def2-QZVPPD single point in SMD water, in PySCF (24 atoms): 257 s on 8 vCPUs (Intel Xeon)."]}